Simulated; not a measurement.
{"formula": "MnAl3", "space_group": "I4/mmm", "property": "surface energy and work function", "of": {"face": "(1 0 1)", "terminations": ["Al, with Mn at 0.86 Å beneath it as cut", "Al, with Al at 0.86 Å and Mn at 1.72 Å beneath it as cut"]}, "method": {"name": "r²SCAN on a slab", "program": "dft", "known_error": "In our r²SCAN tests on four faces of Fe and Ni, work functions were 0.25 to 1.0 eV too low, and Fe's mean surface energy matched measurement; other magnets' are untested."}, "notes": ["The slab was started in the crystal's magnetic order, and no other was tried at the face.", "The surface stress is rough: in our test on one face of a metal, it went from 0.8 to 1.9 N/m with the mesh and the thickness.", "The moments are sizes, for each element's outermost atoms, however deep those lie. Each is within a sphere whose radius is about 0.4 of its atom's shortest bond, so a change in that bond at the face changes the value by that alone.", "The cut breaks 35.9 Al–Al (2.71 to 2.74 Å) and 23.9 Mn–Al (2.71 to 2.74 Å) bonds per nm², for the two new faces together.", "The slab's two sides differ, so its energy and stress are their means, and any pair of numbers is in the order of the terminations.", "The slab is bare and stoichiometric. A learned potential (PET-OMat) chose its cut and starting positions, from which r²SCAN relaxed it, with its middle held. A reconstruction may have been missed, and no other thickness was tried.", "The remaining notes are on the crystal's structure and ground state.", "r²SCAN can give a metal moments that are too large, or that the real one lacks, and can choose the wrong order."], "structure": {"cell": {"a": 3.827, "c": 7.852}, "sites": [["Mn", "2a", 0, 0, 0], ["Al", "2b", 0, 0, 0.5], ["Al", "4d", 0, 0.5, 0.25]], "relaxed_in": "r²SCAN", "starting_structure": "a calculated one from the Open Quantum Materials Database", "slab": {"atoms": 32, "thickness_A": 13.8, "surface_cell": {"a": 3.83, "b": 8.74, "gamma": 90.0}}}, "values": {"mean_surface_energy_J_per_m2": 1.51, "work_function_eV": [4.55, 4.24], "mean_tensile_surface_stress_averaged_over_directions_N_per_m": 1.8, "outer_atoms_move_out_from_slab_middle_A": [{"Al": 0.09}, {"Al": -0.02}], "moment_within_spheres_of_topmost_atoms_μB": [{"Mn": 3.44}, {"Mn": 3.17}], "their_moment_within_spheres_in_the_crystal_μB": [{"Mn": 2.91}, {"Mn": 2.91}]}, "ground_state": {"method": "r²SCAN", "program": "dft", "energy_above_hull_meV_per_atom": 4, "magnetic_order": "antiferromagnetic"}, "notes_on_the_results": {"notes": ["Another cut of this face gives 1.33 J/m²."]}, "run_times": {"this_property": ["The learned potential PET-OMat, first guess at the structure, which DFT may not use (8 atoms): 7 s on 4 vCPUs (Intel Xeon).", "The learned potential PET-OMat, screening and relaxations of candidate slabs, 3 runs (at most 96 atoms): from 35 s (1 face) to 2.0 min (13 faces) on 16 vCPUs, summing to 3.3 min.", "r²SCAN relaxation in a fixed cell (40 atoms, 28 k-points, spin-polarised, cell with vacuum, 5 steps): 4 s on one H100 GPU.", "r²SCAN single point (40 atoms, 60 k-points, spin-polarised, cell with vacuum): 39 s on 16 vCPUs (Intel Xeon Platinum 8488C).", "r²SCAN single point, 2 runs (spin-polarised): 38 s (8 atoms, 1,800 k-points) and 1.8 min (16 atoms, 1,064 k-points) on 4 vCPUs (Intel Xeon Platinum 8488C).", "r²SCAN relaxation in a fixed cell, 3 runs (spin-polarised, cell with vacuum): from 10 s (16 atoms, 100 k-points, 4 steps) to 2.4 min (64 atoms, 25 k-points, 5 steps) on 16 vCPUs, summing to 3.8 min.", "r²SCAN single point, 5 runs (spin-polarised): from 7 s (8 atoms, 2,025 k-points) to 3.7 min (64 atoms, 56 k-points, cell with vacuum) on 16 vCPUs (Intel Xeon), summing to 6.0 min.", "Together these used 3.8 vCPU-hours and 4 s of an H100.", "These runs were for 4 cuts of its faces together."]}}